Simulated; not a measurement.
{"film": "amorphous In–Ga–Zn oxide (In:Ga:Zn = 5:1:6)", "defect": "an oxygen vacancy", "method": "Plane-wave PAW DFT in VASP 6.6.1, with the potentials In_d, Ga_d_GW, Zn, O and H, at 450 eV, in a periodic amorphous cell of about 72 metal atoms, made self-consistent at the one k-point (¼, ¼, ¼). Each run begins with a rough one in PBEsol, which in a charged cell gives a BRMIX warning, as it starts from neutral atoms. Every run is a single point at a structure that r²SCAN relaxed in our DFT code, in a cell that a learned potential had quenched. A defect's structure is a minimum from a search about one site. It needn't be the lowest there, nor its charge the stable one. The cell has one defect for about 100 O, and a uniform background cancels any charge. Its O are matched to the perfect film's by the least movement, which also names any vacant site, and a distance from the defect is from the nearest of that site and its H. r²SCAN and LAK are meta-GGAs, and HSE06 is a screened hybrid. A quadrupole coupling, as NMR sees it, is C_Q = eQV_zz/h, where V_zz is the largest principal value in size of the electric field gradient at the nucleus, with the atoms at rest and no spin. η is that tensor's asymmetry, from 0 to 1, and near 1 the sign of C_Q means little. Q is 2.85783 for ²H, −25.58 for ¹⁷O, 772 for ¹¹⁵In, 107 for ⁷¹Ga and 122 for ⁶⁷Zn, in mb (Pyykkö, Mol. Phys. 116, 1328, 2018), the last good to 8%. The cores are frozen, so their polarisation is left out. The atoms described are any H, any hydroxyl's O, the nearest metal to any H on metal and, where electrons are trapped, the nearby metal or pair of metals whose spheres gain most s electrons in r²SCAN. Beside an H, those must also match the metals that hold the electrons in our DFT code. If that leaves no O or no metal, the most changed one is added, which is that within 4 Å whose 1s level the defect moves most, up or down. In, Ga and Zn count as bonded to O within 2.65, 2.35 and 2.5 Å, and to H within 2.45, 2.2 and 2.25, and H to O within 1.3.", "film's_making": "The film is modelled by 7 cubic, periodic and stoichiometric cells of 162 atoms, with no surface and no hydrogen of their own. A learned potential cooled each from a melt, at 10 K/ps from 1,900 to 700 K, at no pressure. 1 more of this film's cells was dropped for beginning to crystallise. r²SCAN relaxed the cells to zero pressure, though a cube keeps a shear stress of about 1 GPa, and aged them: it put a vacancy (neutral, and +2) or a proton at each O, or a hydride beside each metal atom, relaxed, undid that and relaxed again, and kept any form that was over 0.04 eV lower with no O–O or metal–metal bond. A wider search can still find lower ones. A sputtered or ALD film isn't made so, and its structure may differ.", "known_errors": "Against PySCF's r²SCAN with all electrons in 11 small molecules, the gradients at In, Ga and Zn were on average 10 to 12% too small with the usual potentials, and 2 to 4% with semicore ones, which free the next s and p shells. With either they were about 4% too small at O, and 3% too large at H. In four cells of amorphous InGaZnO₄, semicore potentials raised In's by 10%, Ga's by 9% and Zn's by 4%. No value here is corrected for that. In five defects' cells with the usual potentials, a cutoff of 600 eV or four k-points moved an element's in r²SCAN by under 1% on average. No larger cell was tried, and no second code has repeated a film.", "lab_check": "Against seven measured couplings of Zn, Ga and O in crystalline oxides and hydroxides, r²SCAN's median miss was 20%, which misses our bar of 15%, LAK's 20% and HSE06's 18%. r²SCAN's were 20 to 26% too small at three Ga, 43% at the one Zn, and up to 17% too large at three O. With semicore potentials, which we tried afterwards, its median miss was 18%. We found none at In or H, or in a film.", "series": "Quadrupole couplings: oxygen vacancies in amorphous In–Ga–Zn oxide (In:Ga:Zn = 5:1:6)", "cell": {"name": "cell 3, site 131", "atoms_with_no_defect": "In30 Ga6 Zn36 O90", "side_Å": 12.78, "film's_density_g/cm³": 6.14}, "charge": "0", "metals_about_the_vacant_site_in_the_perfect_film": "In3Zn", "atoms_within_4_Å_of_the_defect_or_described_below,_by_their_numbers_in_this_cell,_xyz_in_Å": "the vacant site: 0.00 0.00 0.00; In 27: -1.35 -0.15 -0.74; Zn 44: 1.30 -0.68 -1.12; In 7: -0.02 2.29 0.52; O 139: 0.40 1.18 2.27; O 110: -2.08 1.65 0.39; In 2: -0.07 -0.95 2.77; O 87: 0.55 -2.59 -1.45; O 148: -2.28 -2.02 -0.05; O 96: 2.24 2.02 0.50; O 144: 1.09 0.24 -2.96; O 131: 0.44 -2.68 1.63; O 150: 0.36 2.91 -1.48; O 99: 3.10 -0.96 -0.52; Zn 59: -0.71 -3.22 0.12; O 88: -1.74 -1.04 -2.74; O 135: -2.18 -0.81 2.60; Ga 31: 2.30 1.66 2.50; Zn 62: 3.79 0.74 0.31; In 10: 0.17 -1.89 -3.46", "about_this_form": ["In r²SCAN this form's highest filled level lies 0.3 to 0.7 eV under the conduction edge. ", "The perfect film here is a lower form of the cell, to which the search for this defect led."], "nuclei": [{"nucleus": "¹⁷O of atom 139", "is": "the most changed O within 4 Å", "neighbours_(and_how_many_O_each_metal_has)": "Ga at 1.97 Å (5 O), Zn at 2.06 Å (5 O), In at 2.11 Å (5 O), In at 2.24 Å (6 O)", "from_the_defect_Å": 2.59, "in_the_perfect_film": "Ga at 1.94 Å (5 O), Zn at 1.99 Å (5 O), In at 2.07 Å (6 O), In at 2.20 Å (5 O)", "moved_from_there_Å": 0.27, "in_the_perfect_film_in_r²SCAN": {"C_Q_MHz": 1.37, "η": 0.68}, "C_Q_MHz": {"r²SCAN": -2.28, "LAK": -2.21, "HSE06": -2.44}, "η": {"r²SCAN": 0.84, "LAK": 0.84, "HSE06": 0.84}}, {"nucleus": "¹¹⁵In of atom 27", "is": "a metal with a share of the trapped electrons", "neighbours": "O at 2.20, 2.23 and 2.25 Å; nearest metal Zn at 2.72 Å", "from_the_defect_Å": 1.54, "in_the_perfect_film": "O at 2.13, 2.14, 2.18, 2.21, 2.24 and 2.63 Å; nearest metal In at 2.96 Å", "moved_from_there_Å": 0.64, "s_electrons_gained_in_r²SCAN": 0.21, "in_the_perfect_film_in_r²SCAN": {"C_Q_MHz": 269, "η": 0.61}, "C_Q_MHz": {"r²SCAN": 216, "LAK": 220, "HSE06": 226}, "η": {"r²SCAN": 0.91, "LAK": 0.94, "HSE06": 0.95}}], "other_atoms_within_4_Å": {"columns": "the atom (and its neighbours), its distance from the defect in Å, C_Q in MHz in the perfect film in r²SCAN, the same here in r²SCAN, LAK and HSE06, and η here in r²SCAN", "rows": ["Zn 44 (3 O, was 4 O) 1.84 -16.1 -19.6 -19.8 -20.2 0.83", "In 7 (5 O, was 6 O) 2.34 -245 259 253 271 0.62", "O 110 (In4) 2.68 2.30 2.41 2.24 2.47 0.17", "In 2 (6 O, was 5 O) 2.93 178 -308 -307 -322 0.94", "O 87 (In2Zn2) 3.02 3.28 3.78 3.47 3.99 0.64", "O 148 (In2Zn2) 3.04 -2.09 -1.88 -1.77 -2.01 0.32", "O 96 (InGaZn2) 3.06 4.19 4.26 4.00 4.46 0.07", "O 144 (In2Zn2) 3.16 -2.84 -2.81 -2.65 -3.03 0.36", "O 131 (InZn2) 3.17 -2.47 -3.34 -3.14 -3.52 0.86", "O 150 (In2Zn2) 3.28 -2.21 -2.30 -2.09 -2.53 0.67", "O 99 (GaZn2) 3.28 4.32 -4.24 -4.01 -4.39 0.99", "Zn 59 (4 O) 3.30 15.9 18.5 18.8 19.0 0.57", "O 88 (In4) 3.41 1.55 -1.58 -1.49 -1.72 0.87", "O 135 (In2Zn2) 3.49 2.62 2.84 2.69 2.97 0.56", "Ga 31 (5 O) 3.78 5.9 -5.1 -5.2 -5.3 0.87", "Zn 62 (4 O) 3.87 -11.1 -12.6 -13.0 -13.1 0.75", "In 10 (6 O) 3.94 -144 -90 -89 -94 0.20"]}, "run_times": ["r²SCAN ground state, with core levels and field gradients, in VASP, 2 runs (161 to 162 atoms): 405 to 690 s each on 16 vCPUs (AMD EPYC, Intel Xeon).", "LAK ground state, with core levels and field gradients, in VASP (161 atoms): 823 s on 16 vCPUs (AMD EPYC).", "HSE06 ground state, with core levels and field gradients, in VASP (161 atoms): 2,978 s on 16 vCPUs (AMD EPYC)."]}